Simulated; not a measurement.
{"formula": "Sc4InSnN", "space_group": "Cmcm", "property": "Bader charges", "method": {"name": "r²SCAN, with Bader's analysis of the density", "program": "our DFT code", "known_error": "In our tests on over 100 crystals, our DFT code's and VASP's mean charges of an element differed by 0.01 e in the median, and by about 0.3 e at most, in perchlorates, where our DFT code's match a calculation with all the electrons."}, "notes": ["A Bader charge is not an oxidation state: in a salt it's usually smaller, and in an alloy it also counts how the atoms share the space.", "Our own script averages the atoms' charges, and gives any maximum of the density on a bond between two like atoms of a non-metal or metalloid to those atoms.", "Electrons between the atoms, as in an electride, count as an atom's unless the density has a maximum there.", "The values leave out spin–orbit coupling."], "caution": "The crystal's structure or ground state is in some doubt; see the notes after the results.", "values": {"mean_charges_e": {"Sc": 1.52, "In": -2.04, "Sn": -2.06, "N": -2.0}, "mean_basin_volumes_Å3": {"Sc": 12.2, "In": 39.9, "Sn": 40.9, "N": 14.3}}, "structure": {"cell": {"a": 6.184, "b": 15.023, "c": 6.184}, "sites": [["Sc", "4c", 0, 0.0954, 0.25], ["Sc", "4c", 0, 0.4052, 0.25], ["Sc", "8d", 0.25, 0.25, 0], ["In", "4c", 0, 0.6072, 0.25], ["Sn", "4c", 0, 0.8935, 0.25], ["N", "4c", 0, 0.2498, 0.25]], "relaxed_in": "r²SCAN", "starting_structure": "a calculated one from the Alexandria database"}, "ground_state": {"method": "r²SCAN", "program": "our DFT code", "energy_above_hull_meV_per_atom": 40, "magnetic_order": "none"}, "notes_on_the_results": {"notes": ["The remaining notes are on the crystal's structure and ground state.", "The ground state's bands, in r²SCAN, touch or overlap only slightly, and that functional can close a real gap."]}, "run_times": {"this_property": ["Our DFT code, r²SCAN single point with Bader charges (14 atoms, 320 k-points): 10 s on 16 vCPUs (AMD EPYC)."]}}